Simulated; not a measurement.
{"formula": "Sr2AlNbO6", "space_group": "Fm-3m", "property": "large polarons", "method": {"name": "r²SCAN, by Fröhlich's model and Feynman's solution of it, from the band masses, the Born charges and the vibrations at Γ", "program": "dft", "known_error": "In our tests on six simple semiconductors and halides, the electrons' coupling lay within 20% of the value that follows from measurements in five (listed by Devreese, arXiv:cond-mat/0004497) and was half of it in CuCl (whose measured phonon we took from memory), and holes, edges of d or f bands and compounds of Pb, Bi or Po weren't tested."}, "notes": ["Masses are in electron masses, at the polar phonons' energy from each band edge, and α is the Fröhlich coupling. The model leaves out short-range forces, which can trap a carrier whatever its α.", "The remaining notes are on the crystal's structure and ground state.", "In a wide-gap oxide of Ti, V, Nb, Ta, Mo or W, the gap in r²SCAN is typically 0 to 15% below the measured edge of absorption, by our tests."], "caution": "Some of these results are doubtful; see the notes after them.", "structure": {"cell": {"a": 7.787}, "sites": [["Sr", "8c", 0.25, 0.25, 0.25], ["Al", "4a", 0, 0, 0], ["Nb", "4b", 0.5, 0.5, 0.5], ["O", "24e", 0.2455, 0, 0]], "relaxed_in": "r²SCAN", "starting_structure": "a calculated one from the Alexandria database"}, "values": {"electron_frohlich_coupling": 2.93, "electron_polaron_binding_meV": 235, "electron_polaron_mass_m_e": 2.3, "hole_frohlich_coupling": 3.36, "hole_polaron_binding_meV": 271, "hole_polaron_mass_m_e": 4.0, "mean_longitudinal_polar_phonon_meV": 77}, "ground_state": {"method": "r²SCAN", "program": "dft", "energy_above_hull_meV_per_atom": 0, "magnetic_order": "none"}, "notes_on_the_results": {"notes": ["ε∞ is 4.24 and ε₀ is 25.7, and 1/ε∞ − 1/ε₀, as a mean over directions, is 0.197. The longitudinal polar modes that screen most lie between 51 and 97 meV.", "Electrons, at Γ: the conductivity mass is 1.2, and α uses ⟨√m⟩² = 1.2, over 3 bands. Summed over the polar modes, α is 2.93, and with a mean phonon of 77 meV the length √(ħ/2mω) is 6.4 Å. The polaron is bound by 235 meV, and its mass is 2.3. The bands' mixing, which is left out, would make the polaron heavier. By direction and band, the masses run from about 0.68 to 4.0 or more, so one mass stands for them only roughly.", "Holes, at Γ: the conductivity mass is 1.9, and α uses ⟨√m⟩² = 1.6, over 3 bands. Summed over the polar modes, α is 3.36, and with a mean phonon of 77 meV the length √(ħ/2mω) is 5.6 Å. The polaron is bound by 271 meV, and its mass is 4.0. The bands' mixing, which is left out, would make the polaron heavier. By direction and band, the masses run from about 0.82 to 5.9 or more, so one mass stands for them only roughly. So heavy a carrier, with so short a length, may really be a small polaron, which this model doesn't describe.", "The remaining notes are on the crystal's structure and ground state.", "The crystal's relaxation began in space group I4/m with 10 atoms in the primitive cell, and ended within 0.03 Å of the higher symmetry of space group Fm-3m."]}, "run_times": {"this_property": ["r²SCAN DFPT Γ-point phonons, permittivity and Born charges with their ground state (10 atoms, 4×4×4 k-mesh, further k-points of its own for the field's response): 25 s on 16 vCPUs (Intel Xeon).", "r²SCAN single point with band energies (10 atoms, 4×4×4 k-mesh, bands at 49 k-points): 14 s on 4 vCPUs (Intel Xeon).", "Together these used 7.6 vCPU-minutes."]}}